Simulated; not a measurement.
{"formula": "Mg3Ag4Al", "space_group": "I4/mmm", "property": "relaxed structure and formation energy", "method": {"name": "r²SCAN", "program": "dft", "known_error": "On alloys and other crystals with few anions or none in our tests, it missed measured formation enthalpies by 0.05 eV per atom and volumes by 1.5% on average. Its competing phases and elements may have used any of our builds. Put on one zero, their energies agreed within 0.13 meV per atom in nine of ten, but about one magnetic run in fifty ended in another state."}, "notes": ["A learned potential took the relaxation's first steps, and DFT finished it. No distortion of lower symmetry was looked for, except any that an order of spins or orbitals brings, so the crystal may be unstable against one.", "The hull is built from a list of measured and predicted phases of these elements, in the same method. Most of those were relaxed by a learned potential and then loosely by DFT, which in a few left the potential's cell as it was.", "In our tests the cohesive energies of 22 transition metals missed by 0.4 eV per atom on average, and a compound carries its elements' errors in proportion.", "The states at the Fermi level are averaged over about 0.1 eV.", "A label such as Mg1 counts that element's sites, in the structure's order.", "The formation energy is relative to hcp Mg, fcc Ag and fcc Al.", "Our list of phases has no other structure of this formula, so none was compared."], "structure": {"cell": {"a": 4.607, "c": 13.127}, "sites": [["Mg", "2a", 0, 0, 0], ["Mg", "4e", 0, 0, 0.2528], ["Ag", "8g", 0, 0.5, 0.12], ["Al", "2b", 0, 0, 0.5]], "relaxed_in": "r²SCAN", "before_relaxation": {"source": "a calculated one from the Alexandria database", "space_group": "I4/mmm", "cell": {"a": 4.625, "c": 13.376}, "sites": [["Mg", "2a", 0, 0, 0], ["Mg", "4e", 0, 0, 0.252], ["Ag", "8g", 0, 0.5, 0.1206], ["Al", "2b", 0, 0, 0.5]]}}, "values": {"formation_energy_eV_per_atom": -0.188, "energy_above_hull_meV_per_atom": 0, "cohesive_energy_eV_per_atom": 2.71, "band_gap_eV": 0.0, "states_at_fermi_level_per_eV_per_atom": 0.21, "unenhanced_sommerfeld_coefficient_mJ_per_K2_per_mol_of_atoms": 0.5, "density_g_per_cm3": 6.33, "volume_Å3_per_atom": 17.41, "magnetic_order": "none", "dimensions_of_bonding": 3, "is_polar": false, "nearest_neighbours_Å": {"Ag–Al": 2.79, "Mg–Ag": 2.79}, "neighbours": {"Mg1": "8 Ag at 2.79 Å, 4 Al at 3.26 Å and 2 Mg at 3.32 Å", "Mg2": "8 Ag (4 at 2.85 and 4 at 2.89 Å), 1 Al at 3.24 Å and 5 Mg (4 at 3.26 and 1 at 3.32 Å)", "Ag": "6 Mg (2 at 2.79, 2 at 2.85 and 2 at 2.89 Å), 2 Al at 2.79 Å and 5 Ag (1 at 3.15 and 4 at 3.26 Å)", "Al": "8 Ag at 2.79 Å and 6 Mg (2 at 3.24 and 4 at 3.26 Å)"}, "lowest_mixture_of_other_formulas": [{"formula": "Mg5Ag6Al", "space_group": "Immm", "share_of_atoms": 0.75, "formation_energy_eV_per_atom": -0.197, "structure_is_from": "Alexandria"}, {"formula": "MgAg2Al", "space_group": "Fm-3m", "share_of_atoms": 0.25, "formation_energy_eV_per_atom": -0.158, "structure_is_from": "the Materials Project"}], "energy_above_that_mixture_meV_per_atom": -1}, "notes_on_the_results": {"notes": ["The relaxed crystal is itself among the listed phases, one from Alexandria.", "No lower state came from starting with parallel spins."]}, "run_times": {"relaxation_and_ground_state": ["The learned potential PET-MAD, first guess at the structure, which DFT may not use (8 atoms): 10 s on 4 vCPUs (AMD EPYC).", "r²SCAN single point, 5 runs (8 atoms): from 7 s (243 k-points, light settings) to 15 s (800 k-points) on 4 vCPUs (AMD EPYC), summing to 49 s.", "r²SCAN relaxation (8 atoms, 256 k-points, 6 steps): 15 s on 4 vCPUs (AMD EPYC).", "r²SCAN single point with band energies (8 atoms, 288 k-points, bands at 153 k-points): 15 s on 4 vCPUs (AMD EPYC).", "Together these used 5.9 vCPU-minutes."]}}